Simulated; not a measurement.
{"formula": "Y2ScIr2", "space_group": "P4/mbm", "property": "electric field gradients and quadrupole couplings", "method": {"name": "r²SCAN", "program": "dft", "known_error": "These runs use's own PAW data, which differ from the ground state's."}, "notes": ["The gradients are for atoms at rest. Vzz is the tensor's principal value of largest size. A coupling is the size of eQVzz/h, for the isotope's tabulated quadrupole moment Q (Stone, IAEA, INDC(NDS)-0833, 2021).", "Spin–orbit coupling is left out, which can move the gradients at and beside Ir. In our tests it moved some heavy elements' by next to nothing, and Bi's in Bi₂Se₃ by over half."], "caution": "Some of these results are doubtful; see the notes after them.", "values": {"sites": {"Y": {"Vzz_1e21_V_per_m2": -6.12, "asymmetry": 0.87}, "Sc": {"Vzz_1e21_V_per_m2": 5.43, "asymmetry": 0.0, "isotope": "45Sc", "quadrupole_coupling_size_MHz": 28.9, "highest_NQR_line_MHz": 6.18}, "Ir": {"Vzz_1e21_V_per_m2": -16.3, "asymmetry": 0.19, "Vzz_axis": "at right angles to c (towards a neighbouring Ir)", "isotope": "191Ir", "quadrupole_coupling_size_MHz": 322, "highest_NQR_line_MHz": 162}}}, "structure": {"cell": {"a": 7.197, "c": 4.18}, "sites": [["Y", "4g", 0.1725, 0.6725, 0], ["Sc", "2b", 0, 0, 0.5], ["Ir", "4h", 0.3671, 0.8671, 0.5]], "relaxed_in": "r²SCAN", "starting_structure": "a calculated one from the Open Quantum Materials Database"}, "ground_state": {"method": "r²SCAN", "program": "dft", "energy_above_hull_meV_per_atom": 97, "magnetic_order": "none"}, "notes_on_the_results": {"notes": ["By Löwdin's projections in the DFT code, Ir's d orbitals hold 8.23 electrons, and dxy + dx²−y² − (dxz + dyz)/2 − dz² is +0.05, with z along the axis of Vzz. These counts move charge from anions to cations, so they compare only between sites with like neighbours, and to about 0.03 electron. A positive imbalance makes Vzz more positive, but uneven p orbitals, which aren't counted, often outweigh it.", "The gradient at Ir is less sure than the known error says.", "At Y and Sc, a coarser mesh of k-points may change the gradient by up to a quarter, or by 0.04 × 10²¹ V/m² where it is small.", "Where the asymmetry is near 1, Vzz's sign and axis say little."]}, "run_times": {"this_property": ["r²SCAN single point with electric field gradients (10 atoms, 1,792 k-points): 42 s on 4 vCPUs (Intel Xeon).", "r²SCAN single point with electric field gradients on a coarser k-mesh as a check (10 atoms, 882 k-points): 64 s on 4 vCPUs (Intel Xeon).", "r²SCAN single point (10 atoms, 400 k-points): 26 s on 4 vCPUs (Intel Xeon).", "Together these used 8.8 vCPU-minutes."]}}